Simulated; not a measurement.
{"material": "amorphous Ge₄₂Se₂₉Te₂₉", "nominal_atomic_percent": {"Ge": 42.0, "Se": 29.0, "Te": 29.0}, "how_its_cells_were_made": "A learned potential (a NEP) cooled 6 melts of about 100 atoms (starting temperature 1200 K) at 0.7 K/ps, under 0.3 GPa, and another, PET-MAD, annealed them. VASP, in r²SCAN+rVV10 without spin, then relaxed each glass's atoms and volume at 0 K. The melts were cooled under a load, which was chosen to bring six trial glasses near their measured densities. So fast a quench leaves more disorder than a real glass has, and the composition may really crystallise or unmix.", "cell": "Number 3 of 6. One cell's values scatter about the glass's.", "atoms_in_the_cell": {"Ge": 42, "Se": 29, "Te": 29}, "structure": {"method": "A learned potential's quench, last relaxed in r²SCAN+rVV10 by our DFT code.", "cubic_cell_side_angstrom": 14.444, "positions_angstrom": {"Ge": [[2.16, 4.42, 7.64], [11.23, 11.07, 11.39], [7.31, 2.02, 3.77], [2.93, 9.93, 11.8], [10.72, 7.06, 3.25], [9.86, 9.29, 2.75], [3.66, 2.63, 8.45], [12.72, 2.53, 14.11], [13.81, 3.54, 1.64], [8.55, 1.43, 9.01], [7.44, 12.07, 10.1], [10.16, 14.14, 6.07], [3.09, 2.13, 4.43], [2.66, 13.75, 7.75], [11.26, 13.91, 9.36], [2.29, 12.07, 0.92], [0.89, 5.25, 13.28], [4.08, 13.41, 13.88], [6.87, 6.62, 2.21], [5.6, 3.1, 0.86], [2.85, 8.92, 3.08], [12.04, 7.94, 6.93], [8.56, 0.08, 0.28], [7.74, 8.97, 13.03], [11.04, 2.85, 10.92], [13.83, 13.31, 5.36], [1.81, 13.15, 11.45], [5.19, 14.06, 7.5], [11.03, 1.72, 3.04], [13.87, 11.72, 8.92], [12.16, 7.98, 14.2], [14.0, 6.11, 9.59], [3.4, 12.32, 4.49], [8.63, 5.84, 9.27], [4.68, 6.56, 13.03], [13.75, 9.81, 3.51], [8.44, 8.59, 5.83], [5.17, 5.53, 9.31], [3.93, 6.6, 5.31], [1.05, 14.4, 0.6], [6.53, 14.13, 3.7], [5.99, 8.65, 8.15]], "Se": [[11.6, 1.02, 7.61], [6.8, 5.33, 7.63], [12.62, 3.46, 3.69], [12.95, 9.86, 10.06], [4.29, 10.79, 2.72], [4.26, 14.23, 2.98], [5.11, 1.89, 6.67], [0.28, 3.92, 8.98], [4.14, 12.18, 11.73], [5.71, 7.19, 10.9], [9.82, 0.44, 10.98], [5.69, 11.03, 8.86], [2.41, 0.64, 13.06], [2.57, 0.84, 9.6], [13.46, 13.64, 10.27], [8.6, 3.46, 10.46], [2.38, 8.62, 5.36], [10.61, 3.22, 13.34], [3.21, 4.7, 13.24], [14.38, 7.51, 7.74], [4.83, 3.43, 10.33], [9.73, 10.38, 4.86], [0.12, 5.74, 1.07], [12.77, 11.66, 6.8], [11.85, 13.91, 4.12], [8.13, 13.13, 2.27], [3.15, 6.44, 8.41], [0.89, 9.0, 1.76], [11.74, 5.77, 10.11]], "Te": [[9.43, 2.28, 5.29], [4.21, 8.91, 13.97], [8.3, 2.6, 1.44], [1.75, 4.61, 5.12], [11.85, 10.28, 1.41], [10.56, 6.05, 0.93], [6.14, 0.66, 13.48], [5.96, 8.97, 5.38], [7.55, 9.26, 1.42], [5.41, 3.79, 3.77], [9.05, 6.11, 5.02], [9.82, 11.7, 8.82], [4.03, 6.66, 2.45], [0.83, 12.44, 3.38], [13.0, 7.1, 4.44], [8.72, 8.67, 8.42], [10.33, 8.58, 12.18], [6.77, 5.42, 14.15], [14.4, 3.08, 12.23], [0.87, 11.19, 13.18], [1.97, 11.36, 8.57], [0.44, 7.32, 11.77], [12.9, 14.43, 0.05], [7.73, 11.67, 12.64], [6.28, 0.03, 9.98], [1.69, 2.29, 1.81], [10.85, 5.43, 7.61], [0.82, 0.73, 6.48], [6.63, 12.68, 5.87]]}}, "density": {"method": "The volume that VASP's r²SCAN+rVV10 gave after the learned potential's quench.", "known_error": "It was about 4% under the measured density in 32 chalcogenide glasses and films.", "g_per_cm3": 4.98}, "thermal_conductivity": {"method": "Calculated by the harmonic theory of Allen and Feldman, in r²SCAN+rVV10 without spin, by our plane-wave PAW DFT code. That relaxed the cell's atoms again at its volume, to 0.003 eV/Å, and found its force constants by perturbation theory, at 300 eV and Γ. They were interpolated to 4×4×4 wavevectors, with the long-ranged forces of the Born charges. A mode's diffusivity sums its couplings to the others by the heat flux, and we gave that sum's delta function a Gaussian's standard deviation of 0.36 meV, which is four spacings of the lower half of the modes. The modes have Bose–Einstein statistics, and the structure is frozen at every temperature. Anharmonicity, the long free paths of sound waves, any electrons' heat and a film's interfaces are left out.", "known_error": "It usually reads low, and it failed its check on changes. For about 35 chalcogenide glasses and films at room temperature, it gave a median of about 0.75 of the measured value, and 0.6 to 1.15 for eight in ten. Most bulk selenides read about 0.7, as did Ge₂Sb₂Te₅, the best-measured film, while one laboratory's films and two Te-rich glasses mostly read high. It followed the changes among bulk Ge–Ga–Se glasses, but among like tellurides it did worse than assuming none. Other temperatures are unchecked, and many such glasses soften or crystallise below 600 K.", "at_300_k_w_per_m_k": 0.159, "along_x_y_and_z_at_300_k_w_per_m_k": [0.167, 0.15, 0.159], "by_temperature_w_per_m_k": {"100 K": 0.146, "150 K": 0.153, "200 K": 0.156, "250 K": 0.158, "300 K": 0.159, "400 K": 0.159, "500 K": 0.16, "600 K": 0.16}}, "dielectric_response": {"method": "Perturbation theory in r²SCAN+rVV10 by our DFT code, on one shifted k-point, with the ions' part from the harmonic modes at Γ. One soft mode can dominate that part in a cell.", "known_error": "These weren't checked against measurements, and defect levels in a quenched cell's gap can inflate them. In 99 chalcogenide cells the electronic constant was a median 6% above that of a method in VASP, and the static one 9%. In this cell, the program warned that the k-points may be too few for this response.", "electronic_dielectric_constant": 12.4, "static_dielectric_constant": 22.1, "mean_born_charges_e": {"Ge": 2.23, "Se": -1.95, "Te": -1.28}}, "run_times": ["r²SCAN+rVV10 relaxation, perturbation theory with a field and Allen–Feldman sums in our DFT code (100 atoms): 996 s on 16 vCPUs (AMD EPYC)."]}